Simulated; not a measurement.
{"formula": "Sr3Pt2Al2", "space_group": "Pbcm", "property": "relaxed structure and formation energy", "method": {"name": "r²SCAN", "program": "our DFT code", "known_error": "On alloys and other crystals with few anions or none in our tests, it missed measured formation enthalpies by 0.05 eV per atom and volumes by 1.5% on average. Its competing phases and elements may have used any of our builds. Put on one zero, their energies agreed within 0.13 meV per atom in nine of ten, but about one magnetic run in fifty ended in another state."}, "notes": ["A learned potential took the relaxation's first steps, and DFT finished it. No distortion of lower symmetry was looked for, except any that an order of spins or orbitals brings, so the crystal may be unstable against one.", "The values with spin–orbit coupling rest on a further run, with no atom moved. All the others leave it out. In our tests on six compounds, our DFT code and VASP differed by 0.01 eV per atom on average in the coupling's effect on the formation energy.", "The hull is built from a list of measured and predicted phases of these elements, in the same method. Most of those were relaxed by a learned potential and then loosely by DFT, which in a few left the potential's cell as it was.", "In our tests the cohesive energies of 22 transition metals missed by 0.4 eV per atom on average, and a compound carries its elements' errors in proportion.", "The states at the Fermi level are averaged over about 0.1 eV.", "A label such as Sr1 counts that element's sites, in the structure's order.", "The formation energy is relative to fcc Sr (ferromagnetic in r²SCAN, unlike the real metal; the moments lower that metal by about 8 meV per Sr atom), fcc Pt and fcc Al.", "Our list of phases has no other structure of this formula, so none was compared."], "structure": {"cell": {"a": 6.235, "b": 8.263, "c": 14.082}, "sites": [["Sr", "4d", 0.1391, 0.229, 0.25], ["Sr", "8e", 0.3596, 0.6071, 0.5973], ["Pt", "8e", 0.131, 0.5261, 0.092], ["Al", "4c", 0.0945, 0.25, 0], ["Al", "4d", 0.3235, 0.5795, 0.25]], "relaxed_in": "r²SCAN", "before_relaxation": {"source": "a calculated one from the Alexandria database", "space_group": "Pbcm", "cell": {"a": 6.252, "b": 8.259, "c": 14.195}, "sites": [["Sr", "4d", 0.1377, 0.2311, 0.25], ["Sr", "8e", 0.3601, 0.6067, 0.5979], ["Pt", "8e", 0.1317, 0.5267, 0.0925], ["Al", "4c", 0.0956, 0.25, 0], ["Al", "4d", 0.3267, 0.5821, 0.25]]}}, "values": {"formation_energy_eV_per_atom": -0.779, "energy_above_hull_meV_per_atom": 44, "cohesive_energy_eV_per_atom": 4.2, "band_gap_eV": 0.0, "states_at_fermi_level_per_eV_per_atom": 0.5, "unenhanced_sommerfeld_coefficient_mJ_per_K2_per_mol_of_atoms": 1.18, "density_g_per_cm3": 6.47, "volume_Å3_per_atom": 25.91, "magnetic_order": "none", "formation_energy_with_spin_orbit_eV_per_atom": -0.761, "band_gap_with_spin_orbit_eV": 0.0, "states_at_fermi_level_with_spin_orbit_per_eV_per_atom": 0.5, "dimensions_of_bonding": 3, "is_polar": false, "nearest_neighbours_Å": {"Pt–Al": 2.57, "Sr–Pt": 3.1, "Sr–Al": 3.12}, "neighbours": {"Sr1": "5 Al (2 at 3.12 to 3.14 and 3 at 3.54 to 3.57 Å), 4 Pt (2 at 3.26 and 2 at 3.31 Å) and 6 Sr (2 at 3.77, 2 at 4.02 and 2 at 4.03 Å)", "Sr2": "4 Pt at 3.10 to 3.36 Å, 5 Al at 3.30 to 3.85 Å and 5 Sr at 3.62 to 4.03 Å", "Pt": "3 Al (1 at 2.57, 1 at 2.63 and 1 at 2.66 Å), 1 Pt at 3.09 Å and 6 Sr at 3.10 to 3.36 Å", "Al1": "4 Pt (2 at 2.63 and 2 at 2.66 Å) and 8 Sr at 3.36 to 3.85 Å", "Al2": "2 Pt at 2.57 Å (120° apart) and 7 Sr at 3.12 to 3.57 Å"}, "lowest_mixture_of_other_formulas": [{"formula": "SrPtAl", "space_group": "P4/nmm", "share_of_atoms": 0.429, "formation_energy_eV_per_atom": -0.947, "structure_is_from": "Alexandria"}, {"formula": "Sr3Pt", "space_group": "P6_322", "share_of_atoms": 0.286, "formation_energy_eV_per_atom": -0.571, "structure_is_from": "OQMD"}, {"formula": "SrPtAl2", "space_group": "Cmcm", "share_of_atoms": 0.286, "formation_energy_eV_per_atom": -0.888, "structure_is_by_analogy": true}], "energy_above_that_mixture_meV_per_atom": 44}, "notes_on_the_results": {"notes": ["No moments survive from a start with parallel spins. The first, coarse run had moments, which died in the relaxation."]}, "run_times": {"relaxation_and_ground_state": ["The learned potential PET-MAD, first guess at the structure, which DFT may not use (28 atoms): 7 s on 4 vCPUs (AMD EPYC).", "Our DFT code, r²SCAN single point, 4 runs (28 atoms): from 21 s (48 k-points, light settings) to 37 s (48 k-points, spin-polarised, light settings) on 16 vCPUs (Intel Xeon), summing to 2.1 min.", "Our DFT code, r²SCAN relaxation (28 atoms, 60 k-points, spin-polarised, 5 steps): 2.7 min on 16 vCPUs (Intel Xeon).", "Our DFT code, r²SCAN single point with band energies (28 atoms, 105 k-points, bands at 84 k-points): 74 s on 16 vCPUs (Intel Xeon).", "Our DFT code, r²SCAN single point with density of states (28 atoms, 30 k-points, 240-point k-mesh for the density of states): 27 s on 16 vCPUs (Intel Xeon).", "Our DFT code, r²SCAN+SOC single point with density of states (28 atoms, 30 k-points, 240-point k-mesh for the density of states): 2.4 min on 16 vCPUs (Intel Xeon).", "Together these used 2.4 vCPU-hours."]}}